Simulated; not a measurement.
{"property": "formation energy and charge levels of a defect in a 2D semiconductor or insulator", "host": "monolayer MoSe₂ (2H)", "formula": "MoSe2", "defect": "Re on a site of Mo beside N on a site of Se", "symbol": "Re_Mo–N_Se", "series": ["Atoms on a site of Mo, beside N on a site of Se, in monolayer MoSe₂, with what is put in changing", "Monolayers with Re on the site of a cation beside N on the site of an anion, with the host changing"], "method": "Plane-wave PAW DFT in our DFT code, on a free-standing monolayer that repeats only in its plane, with no symmetry and no vibrations. r²SCAN+rVV10 made 64 rough relaxations in a cell of 48 sites at one k-point, from different sites, remade bonds, random moves and net spins, and from the lowest neutral shapes among 120 relaxations in a learned potential. The search had no starts from the learned potential PET-MAD. In 3,051 other cases its starts gave a neutral form over 0.1 eV (4% of a typical gap) below the other first starts' in 1.0%, and such a form of another defect in 2.4%. That test covered only neutral states. r²SCAN+rVV10 relaxed the lowest few at each charge in the main cell of 108 sites at Γ, and HSE06, which has no dispersion here, relaxed the lowest few of those, and each charge's shape at the next. r²SCAN+rVV10 also tried HSE06's lowest. rev-vdW-DF2 relaxed only r²SCAN+rVV10's lowest, or failing that HSE06's. Each of these three functionals has its own lattice, which is held. Forces were brought under 0.025 eV/Å. The charges from −2 to +2 were tried. The screened hybrid is a single point on HSE06's structure. It is r²SCAN with a share of exact exchange that follows the sheet's calculated screening, from 6% at short range to 100% at long range. Spin–orbit coupling is only in the values that name it, which are single points with any moment along the normal. Each listed charge's lowest state in the main cell was tested by our DFT code's search for lower electronic states. A charged cell is corrected to a lone defect by our own form of the dielectric-slab correction (after Komsa and others, Phys. Rev. X 4, 031044), with r²SCAN+rVV10's static polarisabilities and the far atoms' potentials.", "lab_check_and_known_error": "This kind missed its lab check for levels, sites and ionisation energies, and passed it for the type of doping. The levels were measured by tunnelling in Mo and W dichalcogenides on substrates, while these sheets are free, and are themselves uncertain by 0.1 to 0.35 eV. With spin–orbit shifts added, HSE06's one-electron levels missed 21 measured depths by 0.30 eV on average (14% of the gap, against a mark of 10%), mostly by being shallower, and ordered 87% of clearly different pairs rightly. Its charge transition levels missed 12 by 0.29 eV (15%), the screened hybrid's by 0.27 (14%), and both ordered only 55% rightly. HSE06 had the measured type of doping in 24 of 26 cases, and the site, shape or spin in 10 of 14, some of them measured on thicker crystals, and two hosts' ionisation energies missed by 3% on average. Before doubtful measurements were set aside those were 25 of 29, 10 of 15 and, for three hosts, 6%. No formation energy was checked against a measurement. In r²SCAN+rVV10, and mostly in Mo and W dichalcogenides, a cell about twice as large moved formation energies and levels by 0.02 eV on average (under 1% of the mean energy or gap), though a shallow carrier's can move by 0.2. In that functional VASP repeated 49 formation energies to 0.02 eV on average (0.7% of their mean size), and 99 levels to under 0.01 eV (0.3% of the gap). In 59 cases from across this kind, a search with three times the starts found an HSE06 state that was over 0.1 eV lower (4% of a typical gap) at 10 of 195 charges, by up to 0.85 eV, though at none in a Mo or W dichalcogenide.", "definitions": "A defect counts as named while its guests stay near their sites and no other atom leaves its own by most of a bond. Other defects of the same atoms, such as swaps, weren't searched in full. Charge transition levels are thermodynamic, between the lowest shapes and spins found at each charge, and include the weakly screened energy of charging a sheet in vacuum. Of the band gaps, only the screened hybrid's and G₀W₀'s have that energy too, so a level just beyond another method's edge (a negative depth) can be inside a free sheet's gap. The screened hybrid's depths can be a few tenths of an eV too large, as its gap is mostly wider than G₀W₀'s and lacks spin–orbit coupling. A substrate or a dielectric would narrow the gap, and make donors and acceptors shallower. A carrier spreads over the cell if its mean weight on the outer half of the atoms is over 60% of that on all. A charge that is only such a carrier isn't counted, and a method that doesn't hold a charge has no value for its levels. A defect that is positive at mid-gap acts as a donor, and one that is negative as an acceptor, while a neutral one may still be a deep trap. There two charges are given where a level lies within 0.1 eV, and a neutral defect's spread carrier counts as given up. The screening length is 2π times the in-plane polarisability. One-electron levels are Kohn–Sham eigenvalues above that method's valence band, aligned by the far atoms with no charge correction. They're among the ten bands on either side of the last filled one, less those that spread over the cell. Without spin or spin–orbit coupling each holds two electrons. HSE06's solid reservoirs have r²SCAN+rVV10's cells, which are scaled to its own minimum unless they hold layers, chains or molecules. In a limit that is rich in one of the host's elements, the monolayer sets the other's, and no further compound is considered. A method in which the monolayer is unstable against its elements has no such limits. Heights count from the bent sheet, and nearest atoms are in Å from the defect's middle, with z along the normal. Moments are Hirshfeld's. A small v is a vacancy.", "notes": ["HSE06 suits metals poorly, so its formation energies that rest on metallic Re are less sure, though the levels don't rest on that. In HSE06, r²SCAN+rVV10 and rev-vdW-DF2 that metal has a cohesion of about 6.8, 8.0 and 8.1 eV an atom.", "In HSE06 the level to the charge +2 lies well inside the valence band, and isn't listed.", "In HSE06 the level to the charge -2 lies well inside the conduction band, and isn't listed.", "In HSE06 the charge +1 is stable over less than 0.15 eV, which is within the method's error.", "In HSE06 the charge -1 is stable over less than 0.15 eV, which is within the method's error."], "host_values": {"lattice_constants_Å": {"HSE06": [3.281], "r²SCAN+rVV10": [3.304], "rev-vdW-DF2": [3.304]}, "bonds_in_HSE06_Å": {"Mo–Se": [2.51]}, "band_gap_eV": {"HSE06": 1.98, "screened hybrid": 2.44, "r²SCAN+rVV10": 1.57, "rev-vdW-DF2": 1.49, "r²SCAN+rVV10 with spin–orbit coupling": 1.46, "G₀W₀ from r²SCAN, on HSE06's structure": 2.18}, "valence_band_from_the_vacuum_eV": {"HSE06": -5.72, "screened hybrid": -5.99, "r²SCAN+rVV10": -5.58, "rev-vdW-DF2": -5.53, "r²SCAN+rVV10 with spin–orbit coupling": -5.48}, "static_screening_length_in_r²SCAN+rVV10_Å": 49.5, "carriers_trapped_by_the_perfect_sheet": {"about": "In the same cells and methods, the sheet with no defect was searched for a pair of holes or of electrons that traps itself, from joined atoms and broken bonds, and in HSE06 for a single carrier, from a few distortions. A positive depth means that they are lower trapped than in the band, and a negative one that the state is metastable. No barrier to trapping was calculated, and none of this was checked against a measurement.", "states": [{"carriers": "an electron", "structure_in_HSE06": "No bond is made or broken. The largest moment is 0.53 μB, on Mo.", "transition": "(0/-1)", "below_the_conduction_band_eV": {"HSE06": -0.29, "screened hybrid": -0.07}}]}, "formation_energy_eV_per_formula_unit": {"HSE06": -2.31, "r²SCAN+rVV10": -2.05, "rev-vdW-DF2": -1.85}}, "formation_energy_when_neutral_eV": {"from hcp Re, N₂ gas, bcc Mo and solid Se (P3_121)": {"HSE06": 2.51, "r²SCAN+rVV10": 2.23, "rev-vdW-DF2": 2.03}, "on the two limits": "They are lower bounds, since a guest's own compounds with the host's elements may form first, which can raise them by several eV.", "Mo-rich, with Re from hcp Re and N from N₂ gas": {"HSE06": 1.35, "r²SCAN+rVV10": 1.21, "rev-vdW-DF2": 1.1}, "Se-rich, with Re from hcp Re and N from N₂ gas": {"HSE06": 0.2, "r²SCAN+rVV10": 0.19, "rev-vdW-DF2": 0.18}}, "energy_to_part_it_into_its_two_neutral_defects_eV": {"HSE06": 1.14, "r²SCAN+rVV10": 1.1, "rev-vdW-DF2": 1.14}, "charge_with_the_Fermi_level_at_mid_gap": {"HSE06": "0", "screened hybrid": "0", "r²SCAN+rVV10": "0", "rev-vdW-DF2": "0"}, "charges_stable_within_the_gap": {"HSE06": [1, 0, -1], "screened hybrid": [1, 0, -1]}, "charge_transition_levels": [{"transition": "(+1/0)", "from_the_vacuum_eV": {"HSE06": -5.62, "screened hybrid": -5.64, "r²SCAN+rVV10": -5.62, "rev-vdW-DF2": -5.66, "r²SCAN+rVV10 with spin–orbit coupling": -5.62}, "above_the_valence_band_eV": {"HSE06": 0.1, "screened hybrid": 0.35, "r²SCAN+rVV10": -0.04, "rev-vdW-DF2": -0.12, "r²SCAN+rVV10 with spin–orbit coupling": -0.13}, "below_the_conduction_band_eV": {"HSE06": 1.88, "screened hybrid": 2.09, "r²SCAN+rVV10": 1.61, "rev-vdW-DF2": 1.62, "r²SCAN+rVV10 with spin–orbit coupling": 1.6}}, {"transition": "(0/-1)", "from_the_vacuum_eV": {"HSE06": -3.76, "screened hybrid": -3.76, "r²SCAN+rVV10": -3.86, "rev-vdW-DF2": -3.86, "r²SCAN+rVV10 with spin–orbit coupling": -3.86}, "above_the_valence_band_eV": {"HSE06": 1.96, "screened hybrid": 2.23, "r²SCAN+rVV10": 1.72, "rev-vdW-DF2": 1.67, "r²SCAN+rVV10 with spin–orbit coupling": 1.62}, "below_the_conduction_band_eV": {"HSE06": 0.02, "screened hybrid": 0.21, "r²SCAN+rVV10": -0.15, "rev-vdW-DF2": -0.18, "r²SCAN+rVV10 with spin–orbit coupling": -0.15}}], "agreement_of_the_methods": "HSE06, r²SCAN+rVV10 and rev-vdW-DF2 agree on the sign of the formation energy from the elements, and span 0.48 eV, or 19% of the largest. HSE06, screened hybrid, r²SCAN+rVV10 and rev-vdW-DF2 agree on its charge at mid-gap. From the vacuum, the 4 functionals' (+1/0) levels span 0.04 eV, or 2% of HSE06's gap. From the vacuum, the 4 functionals' (0/-1) levels span 0.10 eV, or 5% of HSE06's gap.", "states": [{"charge": 1, "method": "HSE06", "net_spin_μB": 1, "structure": "One Re lies 0.07 Å along the normal and 0.13 Å sideways from a site of Mo, with 1 N at 1.99 Å, 5 Se at 2.50 (×3) and 2.52 (×2) Å and 6 Mo at 3.04 (×2), 3.27 (×2) and 3.36 (×2) Å. One N lies 0.79 Å inwards from a site of Se, with 2 Mo at 1.98 Å and 1 Re at 1.99 Å. The two sites are 2.51 Å apart. The Re and the N are 1.99 Å apart.", "largest_moments_μB": ["N 0.31", "Mo 0.12", "Mo 0.11", "Mo 0.10", "Mo 0.10", "Mo 0.07", "Mo 0.07"], "Bader_charges_e": ["Re +0.92", "N -1.12"], "one_electron_levels_in_the_gap_eV": {"HSE06": ["1.76: up, empty, 69% on Mo, 17% on Se, 13% on Re", "0.65: down, empty, 45% on Mo, 33% on Se, 19% on N", "1.81: down, empty, 70% on Mo, 17% on Se, 12% on Re"], "r²SCAN+rVV10 with spin–orbit coupling": ["0.23: empty", "1.25: empty", "1.30: empty"]}, "charge_correction_eV": 0.71, "nearest_atoms": ["Re 0.00 -0.88 -0.14", "N 0.00 0.88 0.79", "Mo 1.53 1.75 -0.11", "Mo -1.53 1.75 -0.12", "Se 1.58 -1.86 1.56", "Se -1.58 -1.86 1.56", "Se 1.63 -1.95 -1.70", "Se -1.63 -1.95 -1.70", "Se 0.00 0.87 -1.95", "Se -1.60 3.65 1.58", "Se 1.60 3.65 1.58", "Se -3.21 0.89 1.58", "Se 3.21 0.89 1.58", "Mo 1.62 -3.82 -0.03", "Mo -1.62 -3.82 -0.03", "Mo 3.27 -1.00 -0.06", "Mo -3.27 -1.00 -0.06", "Mo 0.00 4.66 -0.05"]}, {"charge": 0, "method": "HSE06", "net_spin_μB": 0, "structure": "One Re lies 0.06 Å along the normal and 0.15 Å sideways from a site of Mo, with 1 N at 1.98 Å, 5 Se at 2.51 Å and 6 Mo at 3.00 (×2), 3.27 (×2) and 3.39 (×2) Å. One N lies 0.72 Å inwards from a site of Se, with 1 Re at 1.98 Å and 2 Mo at 2.00 Å. The two sites are 2.51 Å apart. The Re and the N are 1.98 Å apart.", "Bader_charges_e": ["Re +0.96", "N -1.18"], "one_electron_levels_in_the_gap_eV": {"HSE06": ["0.19: filled, 48% on Mo, 31% on Se, 17% on N"], "r²SCAN+rVV10 with spin–orbit coupling": ["0.14 (×2): filled"]}, "nearest_atoms": ["Re 0.00 -0.86 -0.13", "N 0.00 0.86 0.85", "Mo 1.51 1.73 -0.13", "Mo -1.51 1.74 -0.13", "Se 1.56 -1.86 1.56", "Se -1.56 -1.86 1.56", "Se 1.62 -1.95 -1.70", "Se -1.62 -1.95 -1.70", "Se 0.00 0.86 -1.96", "Se -1.60 3.62 1.58", "Se 1.60 3.62 1.58", "Se 3.19 0.90 1.59", "Se -3.19 0.90 1.59", "Mo 1.62 -3.83 -0.03", "Mo -1.62 -3.83 -0.03", "Mo 3.27 -1.00 -0.06", "Mo -3.27 -1.00 -0.06", "Mo 0.00 4.64 -0.05"]}, {"charge": -1, "method": "HSE06", "net_spin_μB": 1, "structure": "One Re lies 0.08 Å along the normal and 0.26 Å sideways from a site of Mo, with 1 N at 1.98 Å, 5 Se at 2.48 and 2.52 (×4) Å and 6 Mo at 2.96 (×2), 3.26 (×2) and 3.55 (×2) Å. One N lies 0.72 Å inwards and 0.07 Å sideways from a site of Se, with 1 Re at 1.98 Å and 2 Mo at 1.98 Å. The two sites are 2.51 Å apart. The Re and the N are 1.98 Å apart.", "largest_moments_μB": ["Re 0.54", "Mo 0.15", "Mo 0.13", "Mo 0.11", "Mo 0.05", "Mo 0.05"], "Bader_charges_e": ["Re +0.96", "N -1.17"], "one_electron_levels_in_the_gap_eV": {"HSE06": ["0.21: up, filled, 50% on Mo, 31% on Se, 15% on N", "1.24: up, filled, 47% on Mo, 26% on Re, 22% on Se, 5% on N", "0.34: down, filled, 51% on Mo, 31% on Se, 14% on N"], "r²SCAN+rVV10 with spin–orbit coupling": ["0.17: filled", "0.23: filled", "1.22: filled"]}, "charge_correction_eV": 0.72, "nearest_atoms": ["Re 0.00 -0.85 -0.16", "N 0.00 0.85 0.85", "Mo -1.51 1.70 -0.13", "Mo 1.51 1.70 -0.13", "Se 1.52 -1.98 1.52", "Se -1.52 -1.98 1.52", "Se 0.00 0.84 -1.98", "Se 1.59 -2.07 -1.68", "Se -1.59 -2.07 -1.68", "Se 3.17 0.81 1.57", "Se -3.17 0.81 1.57", "Se -1.60 3.56 1.58", "Se 1.60 3.56 1.58", "Mo 3.25 -1.09 -0.06", "Mo -3.25 -1.09 -0.06", "Mo -1.63 -4.01 -0.03", "Mo 1.63 -4.01 -0.03", "Mo 0.00 4.57 -0.06"]}], "run_times": ["r²SCAN+rVV10 single point in our DFT code (48 atoms): 16 s on 4 vCPUs (AMD EPYC).", "r²SCAN+rVV10 rough relaxations of the search, up to eight in turn, in our DFT code, 15 runs (48 atoms): 77 to 2,872 s each on 4 vCPUs (AMD EPYC 9755).", "relaxations with a learned potential, and not DFT (48 atoms): 9 s on one shared H100.", "r²SCAN+rVV10 single point in our DFT code, 7 runs (108 atoms): 47 to 258 s each on 16 vCPUs (AMD EPYC, AMD EPYC 9755, Intel Xeon 6975P-C).", "r²SCAN+rVV10 relaxation in our DFT code, 6 runs (108 atoms): 117 to 419 s each on 16 vCPUs (AMD EPYC 9755, Intel Xeon 6975P-C).", "HSE06 single point in our DFT code (108 atoms): 20 s on one H200.", "HSE06 relaxation in our DFT code, 8 runs (108 atoms): 17 to 35 s each on one H100.", "HSE06 search for a lower electronic state in our DFT code, 6 runs (108 atoms): 57 to 254 s each on one H100.", "r²SCAN+rVV10 search for a lower electronic state in our DFT code, 5 runs (108 atoms): 524 to 3,800 s each on 16 vCPUs (AMD EPYC 9755).", "screened hybrid single point in our DFT code (108 atoms): 43 s on one H200.", "screened hybrid single point with a search for a lower electronic state in our DFT code, 5 runs (108 atoms): 58 to 168 s each on one H100.", "rev-vdW-DF2 single point in our DFT code (108 atoms): 37 s on 16 vCPUs (AMD EPYC).", "rev-vdW-DF2 relaxation with a search for a lower electronic state in our DFT code, 5 runs (108 atoms): 156 to 699 s each on 16 vCPUs (AMD EPYC 9755).", "r²SCAN+rVV10 spin–orbit single point in our DFT code (108 atoms): 20 s on one H200.", "r²SCAN+rVV10 spin–orbit single point with a search for a lower electronic state in our DFT code, 5 runs (108 atoms): 25 to 51 s each on one H100."]}